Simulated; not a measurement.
{"material": "amorphous Co₈₂B₁₂Ta₆", "nominal_atomic_percent": {"B": 12.0, "Co": 82.0, "Ta": 6.0}, "how_its_cells_were_made": "The learned potential PET-OMat-S 1.0 cooled 4 melts of about 100 atoms (starting temperature 2700 to 2800 K) at 74 to 76 K/ps, with its pressure corrected to DFT's, to 45% of their starting temperature, and then to 300 K in a few ps. VASP, in r²SCAN at one k-point, with collinear spin from a ferromagnetic start, then relaxed each glass's atoms and volume at 0 K. So fast a quench leaves more disorder than a real glass has, and the composition may really crystallise or unmix.", "cell": "Number 4 of 4. One cell's values scatter about the glass's.", "atoms_in_the_cell": {"B": 12, "Co": 82, "Ta": 6}, "structure": {"method": "A learned potential's quench, relaxed in r²SCAN by VASP.", "cubic_cell_side_angstrom": 10.213, "positions_angstrom": {"B": [[4.73, 7.78, 0.81], [5.49, 0.23, 0.03], [0.68, 3.75, 2.52], [7.55, 5.65, 2.9], [9.9, 5.76, 8.31], [7.99, 6.7, 0.33], [0.17, 9.59, 5.26], [5.61, 6.88, 5.81], [9.65, 6.41, 5.25], [5.9, 2.31, 5.24], [4.15, 5.73, 3.14], [2.97, 1.81, 6.77]], "Co": [[4.27, 3.46, 0.9], [6.26, 8.38, 9.67], [9.12, 3.12, 8.32], [5.94, 8.72, 4.68], [2.34, 7.23, 0.36], [3.05, 9.15, 1.63], [4.58, 7.68, 2.82], [8.87, 4.99, 9.93], [6.38, 5.65, 9.92], [1.19, 10.09, 7.1], [3.76, 1.14, 0.42], [1.39, 9.77, 3.14], [1.37, 8.93, 9.2], [9.19, 6.64, 1.98], [9.5, 2.92, 4.3], [2.83, 4.02, 6.89], [5.9, 6.0, 4.02], [5.43, 0.16, 8.31], [7.01, 3.4, 3.75], [6.35, 0.47, 6.17], [8.17, 7.18, 8.62], [0.91, 4.07, 8.98], [9.25, 9.59, 9.02], [3.93, 0.07, 6.14], [2.89, 0.56, 8.42], [7.88, 7.51, 3.73], [6.6, 7.11, 1.72], [4.43, 5.83, 1.19], [3.03, 2.78, 8.92], [3.7, 9.54, 3.89], [1.9, 2.89, 0.74], [3.84, 2.47, 5.12], [10.16, 7.09, 9.86], [8.25, 1.92, 2.26], [7.62, 1.28, 4.46], [2.6, 4.53, 2.44], [0.36, 1.31, 9.13], [6.38, 4.49, 1.75], [8.26, 5.07, 4.73], [0.35, 5.32, 3.75], [5.39, 0.89, 3.85], [3.77, 6.15, 6.98], [2.85, 8.32, 7.42], [8.37, 8.6, 0.77], [1.58, 0.41, 0.68], [9.58, 0.3, 1.27], [3.86, 7.41, 5.05], [9.54, 0.4, 3.75], [0.72, 5.27, 1.11], [7.5, 9.19, 7.55], [1.99, 8.78, 5.26], [1.71, 6.27, 8.25], [9.82, 2.82, 0.6], [1.53, 1.12, 5.02], [7.57, 7.12, 6.02], [4.24, 6.86, 9.15], [8.85, 4.24, 2.26], [5.01, 2.29, 7.24], [5.41, 9.64, 1.78], [7.42, 0.55, 0.24], [8.3, 9.25, 5.28], [7.66, 2.99, 6.19], [2.76, 5.0, 10.0], [6.83, 3.87, 8.34], [3.88, 9.11, 9.67], [10.14, 7.96, 4.04], [4.63, 4.47, 8.64], [1.7, 3.37, 4.45], [5.21, 8.39, 7.12], [1.62, 6.44, 5.68], [6.09, 6.31, 7.75], [7.53, 9.69, 2.77], [5.52, 2.26, 9.54], [0.56, 8.41, 1.47], [7.44, 1.47, 8.27], [1.15, 2.32, 7.24], [4.77, 3.69, 3.27], [3.37, 5.0, 4.78], [8.26, 5.26, 7.24], [7.51, 3.11, 0.25], [5.9, 1.86, 1.74], [0.7, 1.82, 2.61]], "Ta": [[3.16, 1.62, 2.77], [2.11, 7.0, 3.02], [5.62, 4.5, 5.99], [10.08, 7.89, 6.97], [9.28, 1.08, 6.5], [0.16, 4.42, 6.32]]}}, "density": {"method": "The volume that VASP's r²SCAN gave after the learned potential's quench.", "known_error": "Against 31 measured amorphous metals it was 3% high on average, and its root-mean-square error in a change was 9%.", "g_per_cm3": 9.43}}